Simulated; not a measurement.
{"formula": "NaBiCu2O4", "space_group": "P4/nmm", "property": "magnetic ground state among collinear orders", "method": {"name": "r²SCAN+U (U = 3 eV on Cu)", "program": "dft", "known_error": "It can choose the wrong order, or give one to a crystal that really has none, and on three antiferromagnets of divalent Cu in our tests, r²SCAN with a U made the strongest coupling 1.3 to 1.9 times the measured one. Its competing phases and elements may have used any of our builds. Put on one zero, their energies agreed within 0.13 meV per atom in nine of ten, but about one magnetic run in fifty ended in another state."}, "notes": ["The moments are spins alone, and a site's is that within a sphere whose radius is about 0.4 of its atom's shortest bond.", "The values with spin–orbit coupling rest on a further run, with no atom moved and the spins started along c. All the others leave it out.", "In our tests on ten oxides and oxychlorides of divalent Cu, the gap in r²SCAN with a U missed measured ones by 0.4 eV on average, and was from 1.0 too narrow to 0.4 too wide.", "Where Cu is beyond divalent, the gap and the moments can be false: r²SCAN with a U gave both to LaCuO₃, whose films are paramagnetic metals (Wang et al., arXiv:2504.07369, 2025)."], "caution": "Some of these results are doubtful; see the notes after them.", "values": {"magnetic_order": "antiferromagnetic", "kind_of_order_is_decided_in_this_method": true, "net_moment_μB_per_formula_unit": 0.0, "site_moments_μB": {"Cu": [0.61, -0.61]}, "with_spin_orbit": {"sizes_of_spin_moments_μB": {"Cu": 0.61}}, "without_it_on_the_same_k_points": {"sizes_of_spin_moments_μB": {"Cu": 0.61}}, "list_of_orders": [{"order": "the ground state's order (spins opposed in all of the Cu–Cu pairs at 3.67 Å and all at 4.14 Å)", "energy_meV_per_magnetic_atom": -94}, {"order": "spins opposed in all of the Cu–Cu pairs at 3.67 Å and none at 4.14 Å", "energy_meV_per_magnetic_atom": -91}, {"order": "spins opposed in half of the Cu–Cu pairs at 3.67 Å and none at 4.14 Å", "energy_meV_per_magnetic_atom": -69}, {"order": "spins opposed in half of the Cu–Cu pairs at 3.67 Å and all at 4.14 Å", "energy_meV_per_magnetic_atom": -69}, {"order": "parallel spins", "energy_meV_per_magnetic_atom": 0}]}, "structure": {"origin_choice": 2, "cell": {"a": 7.338, "c": 4.136}, "sites": [["Na", "2a", 0.75, 0.25, 0], ["Bi", "2c", 0.25, 0.25, 0.0743], ["Cu", "4e", 0, 0, 0.5], ["O", "8i", 0.25, 0.505, 0.3394]], "relaxed_in": "r²SCAN+U (U = 3 eV on Cu)", "starting_structure": "a calculated one, made by putting other elements into a structure from the Materials Project or the Crystallography Open Database and relaxing it with the learned potential PET-OMat"}, "ground_state": {"method": "r²SCAN+U", "program": "dft", "energy_above_hull_meV_per_atom": 37}, "notes_on_the_results": {"notes": ["By their coarse meshes of k-points, the list's energies can be several meV off.", "Spins are opposed in all of the Cu–Cu pairs at 3.67 Å and in all at 4.14 Å. The pairs that O bridges at over 140° are Cu–O–Cu at 3.67 Å (140°), all opposed.", "This is the lowest state found from 22 collinear starts. The list's distances and energies, per Cu, are from rougher runs with fewer k-points, on one structure close to the final one. With the two compared states relaxed and with the full k-points, this state lies 78 meV per Cu below parallel spins. The list leaves out further states, from −0.6 up.", "The electrons with a U may settle in several states, and this is the lowest that a search found in this cell."]}}